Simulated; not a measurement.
{"formula": "Cs4Y3ScSe8", "space_group": "R-3m", "property": "effective masses", "method": {"name": "r²SCAN+rVV10 without spin–orbit coupling or phonons, as the bare bands' conductivity masses, averaged over each edge's carriers at 300 K", "program": "The DFT code and BoltzTraP2 26.3.1", "known_error": "In our tests against HSE06 with spin–orbit coupling, r²SCAN's mean masses were 8% off for the electrons of 12 semiconductors and 13% off for the holes of nine, which were mostly too light."}, "notes": ["A carrier's mass is the harmonic mean over directions.", "The distance to the next band is the least at one k-point, among the states within 0.1 eV of the edge.", "Spin–orbit coupling splits a degenerate valence top, and can make the holes' density-of-states mass lighter.", "The calculated cell is nearly 4 copies of a smaller one. That folds the bands, so the next band can be the same one, brought from another wavevector.", "The remaining notes are on the crystal's structure and ground state.", "The gap in r²SCAN+rVV10 is typically 20 to 30% too narrow, by our tests."], "values": {"electron_mass_mₑ": 0.61, "electron_masses_by_direction_mₑ": {"in the ab plane": 0.57, "along c": 0.71}, "electron_density_of_states_mass_mₑ": 0.86, "effective_density_of_conduction_states_at_300_K_per_cm3": 2e+19, "distance_to_the_next_conduction_band_eV": 0.02, "hole_mass_mₑ": 0.73, "hole_masses_by_direction_mₑ": {"in the ab plane": 0.51, "along c": 4.0}, "hole_density_of_states_mass_mₑ": 1.5, "effective_density_of_valence_states_at_300_K_per_cm3": 4.6e+19, "distance_to_the_next_valence_band_eV": 0.0}, "structure": {"cell": {"a": 8.33, "c": 24.895}, "sites": [["Cs", "3a", 0, 0, 0], ["Cs", "9e", 0.5, 0, 0], ["Y", "9d", 0.5, 0, 0.5], ["Sc", "3b", 0, 0, 0.5], ["Se", "6c", 0, 0, 0.2295], ["Se", "18h", 0.1613, 0.8387, 0.5612]], "relaxed_in": "r²SCAN+rVV10", "starting_structure": "a calculated one from the Alexandria database"}, "ground_state": {"method": "r²SCAN+rVV10", "program": "dft", "energy_above_hull_meV_per_atom": 8, "magnetic_order": "none"}, "notes_on_the_results": {"notes": ["Two bands meet at the valence top, to within 5 meV."]}, "run_times": {"this_property": ["r²SCAN+rVV10 single point with band energies, 6 runs (16 atoms, 25 k-points): from 17 s (bands at 17 k-points) to 79 s (bands at 320 k-points) on 16 vCPUs (Intel Xeon), summing to 4.0 min.", "BoltzTraP2, band interpolation and Boltzmann transport (16 atoms, 6 bands, 494 irreducible k-points): 9 s on 4 vCPUs (AMD EPYC).", "Together these used 65 vCPU-minutes."]}}